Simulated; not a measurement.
{"formula": "InAlSb2", "space_group": "P-4m2", "property": "point defect", "of": {"defect": "In vacancy"}, "method": {"name": "r²SCAN+rVV10 supercell at one k-point, searched from several starting structures in PBEsol, corrected for its size, and set against HSE06's band edges", "program": "VASP 6.6.1, with our DFT code for the band edges and the permittivity, and pydefect 0.10.1 for the correction", "known_error": "This sort of defect wasn't checked systematically, but donors' levels deeper than 0.1 eV were 0.4 eV from measured ones on average, and anion vacancies' 0.6 eV; formation energies were 0.5 eV off for Schottky and Frenkel pairs, nearly all in halides, and a like calculation of neutral oxygen vacancies was 0.8 eV off."}, "notes": ["Charges from +1 to −3 were calculated, in a supercell of 48 atoms whose images lie 11.8 Å apart. There, at one mean-value k-point, away from Γ, VASP relaxed 24 defect structures with PBEsol, and then, with r²SCAN+rVV10, the best at each charge that the defect held. A relaxation stops, often at its first step in the second functional, once it is predicted to gain under 4 meV more in the first or 8 meV in the second, and that gain is counted. One that runs out of steps may have up to 50 meV left. The size correction (after Kumagai and Oba) uses a static permittivity of 13.5 to 13.8 by axis.", "At a charge of −1 or above, the vacancy's holes can bond the anions around it in many ways. So further starting structures brought those anions together, or moved one towards the empty site. The most promising new structures, if any, were also relaxed in r²SCAN+rVV10, and count where it finds them clearly lower. A still lower one isn't ruled out.", "The remaining notes are on the crystal's structure and ground state.", "Without spin–orbit coupling, a narrow gap in r²SCAN+rVV10 of a compound of Sb, Te, Hg or Tl can be too wide as well as too narrow.", "With spin–orbit coupling a gap in r²SCAN+rVV10 is usually too narrow, so it needn't be nearer the real one than the gap without."], "caution": "Some of these results are doubtful; see the notes after them.", "values": {"host_band_gap_eV": 1.26, "stable_charges": null, "transition_levels": [{"charges": "0/-1", "above_valence_band_eV": null, "below_conduction_band_eV": null}, {"charges": "-1/-2", "above_valence_band_eV": 0.33, "below_conduction_band_eV": 0.93}, {"charges": "-2/-3", "above_valence_band_eV": 0.81, "below_conduction_band_eV": 0.45}], "formation_energy_with_fermi_level_at_valence_band_top_eV": {"0": null, "-1": 2.8, "-2": 3.13, "-3": 3.94}, "formation_energy_with_fermi_level_in_mid_gap_eV": 1.87, "growth_for_these_energies": {"favours_the_defect": "most", "chemical_potentials_from_elements_at_0_K_eV": {"In": -0.4}, "in_equilibrium_with": ["the phases into which the crystal would decompose, in its place", "elemental Sb", "solid InSb from the Materials Project"]}, "opposite_growth": {"chemical_potentials_from_elements_at_0_K_eV": {"In": 0.0}, "in_equilibrium_with": ["the phases into which the crystal would decompose, in its place", "elemental In"], "adds_to_formation_energy_eV": 0.4}, "unpaired_electrons": {"-1": 2, "-2": 1, "-3": 0}, "capture_of_a_carrier": {"charge_before": -3, "captures": "hole", "zero_phonon_line_eV": 0.81, "relaxation_energy_eV": 0.1, "mean_phonon_energy_meV": 20, "huang_rhys_factor": 4.9, "classical_barrier_to_nonradiative_capture_eV": 1.27, "emission_peak_if_radiative_eV": 0.71, "emission_width_at_300_K_eV": 0.17}}, "structure": {"cell": {"a": 4.476, "c": 6.34}, "sites": [["In", "1a", 0, 0, 0], ["Al", "1c", 0.5, 0.5, 0.5], ["Sb", "2g", 0, 0.5, 0.2669]], "relaxed_in": "r²SCAN+rVV10", "starting_structure": "a calculated one from the Materials Project"}, "ground_state": {"method": "r²SCAN+rVV10", "program": "our DFT code", "energy_above_hull_meV_per_atom": 8, "magnetic_order": "none"}, "notes_on_the_results": {"notes": ["Aligned by the mean electrostatic potential, HSE06's valence-band top lies 0.16 eV below r²SCAN+rVV10's, and its conduction-band bottom 0.10 eV above r²SCAN+rVV10's, whose gap is 0.99 eV with the supercell's settings. These values leave out spin–orbit coupling, which narrows the ground state's gap by 0.22 eV. Unless it is said below, a deep level stays put while those edges move, so its depth changes by that edge's shift.", "The level (0/−1) isn't given: a further hole may well be held like the one before it, but this method can't show how deeply. Whatever that state's energy, the charges +1 and −1 cross 0.12 eV above the valence-band top and 1.14 eV below the conduction-band bottom, so the acceptor level is at least that deep. At a charge of −1 the hole has a wide orbital made of the band's own states, so that hole's energy is counted from the valence-band top, and moves with it from r²SCAN to HSE06.", "At a charge of −3, its 4 nearest Sb (at first 2.81 Å away) move about 0.4 Å inwards. At a charge of −2, with one unpaired electron and 59% of the atoms' spin on two Sb, its 4 nearest Sb (at first 2.81 Å away) move about 0.35 Å inwards. At a charge of −1, with two unpaired electrons and 60% of the atoms' spin on four Sb, its 4 nearest Sb (at first 2.81 Å away) move about 0.35 Å inwards. At a charge of +1, one Sb atom nearby moves 2.5 Å, into the empty site, and then has 3 Sb at 2.85 to 2.89 Å.", "These energies put the crystal 6 meV per atom above its competing phases of other formulas, which is within the functional's error, so it is taken as level with them, which narrows the chemical potentials' range or fixes them.", "At a charge of −3 the defect can capture a hole from the valence-band top, which frees 0.81 eV. The atoms then move, by 3.1 amu^½ Å in mass-weighted distance, and give 0.10 eV to phonons, so the emission peaks at 0.71 eV. By the forces that set off that motion, the phonons' mean energy is 20 meV, and so the Huang–Rhys factor is 4.9. That makes the band 0.11 eV wide at half its height in the cold, and 0.17 eV at 300 K. The two states' parabolas cross 1.3 eV up, which is the classical barrier to capture without light. Any error in HSE06's gap passes into these energies. Stiff modes rule the phonons' mean energy, so the Huang–Rhys factor is a lower bound. In our tests in GaN, this method's emission peaks were 0.15 to 0.9 eV too low.", "These further numbers aren't settled. By r²SCAN+rVV10's own states, at +1, 0, −1, −2 and −3, (0/−1) lies 0.19 eV inside the valence band. A carrier in a wide orbital is counted from its band edge there, and moves with it from r²SCAN to HSE06. The energy of so spread a hole depends on the cell. At its one k-point, the perfect crystal's highest filled level lies 0.46 eV below the valence-band top.", "With the Fermi level at the valence-band top, Al on In's site and a distant vacancy of Al together cost 0.6 eV less, so there this vacancy may turn into such a pair. Whether a charge more positive than 0 is stable isn't known, since that turns on an energy that this method can't give.", "These numbers aren't settled, and are only for information. The charges that came out stable are +1, −1, −2 and −3. With the Fermi level at the valence-band top, the formation energy came out at 2.55 eV at a charge of +1 and 2.77 eV or less at 0. A bound isn't a run's energy, but that of the next charge with a weakly bound carrier added. Counted from the valence-band top, the runs put the level (+1/−1) at 0.12 eV.", "The size correction reaches 1.6 eV, so the energy at a charge of −3 is less sure. No charge more positive than +1 was calculated, though one was stable low in the gap for most such vacancies that we took further, so a level may be missing. Each charge's spin was chosen at a k-point that splits degenerate levels, and in PBEsol unless another came close there, so a higher one may be the true one. At a charge of +1 it has in effect become Sb on In's site beside a vacancy of Sb. No barrier to that change was calculated, so a plain vacancy may persist, with other levels. Only the nearest neighbours are listed, so longer bonds may be left out.", "The remaining notes are on the crystal's structure and ground state.", "The crystal lies 8 meV per atom above another structure of this formula, one from Alexandria in space group I-42d."]}, "run_times": {"this_property": ["Our DFT code, r²SCAN single point, 2 runs (4 atoms): 3 s (294 k-points) and 6 s (72 k-points) on 4 vCPUs.", "Our DFT code, r²SCAN single point with band energies, 3 runs (4 atoms): from 4 s (245 k-points, bands at 4 k-points) to 13 s (72 k-points, bands at 66 k-points) on 4 vCPUs (Intel Xeon), summing to 27 s.", "Our DFT code, HSE06 single point with band energies (4 atoms, 108 k-points, bands at 2 k-points): 17 s on 16 vCPUs (AMD EPYC).", "Our DFT code, r²SCAN DFPT Γ-point phonons, permittivity and Born charges with their ground state (4 atoms, 245 k-points, further k-points of its own for the field's response): 78 s on 4 vCPUs (Intel Xeon Platinum 8488C).", "pydefect, finite-size charge corrections, 28 runs: 2 to 3 s each on 4 vCPUs, summing to 62 s.", "Its runs, timed or not, include those on the perfect crystal, and any on an element, but not those behind its hull of competing phases."]}}